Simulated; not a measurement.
{"series": "Quadrupole couplings: single H atoms in oxygen vacancies in amorphous In–Ga–Zn oxide (In:Ga:Zn = 1:4:1)", "what_changes": "the site", "about": "These values are gathered from the members' own records, and the series may have further members that aren't given here. A pair of members is compared in the methods that have both. The methods disagree on it if two put it in opposite orders, each by more than any stated margin, and it's otherwise too close to tell if one is within that margin. Signs are counted likewise. A percentage is null where the mean size is within the margin. Agreement between methods doesn't show that they're right.", "quantities": [{"quantity": "the size of ⁷¹Ga's C_Q at a metal with a share of the trapped electrons at charge −1 (with two electrons trapped on metals), in MHz", "methods_and_checks": ["Plane-wave PAW DFT in VASP 6.6.1, with the potentials In_d, Ga_d_GW, Zn, O and H, at 450 eV, in a periodic amorphous cell of about 72 metal atoms, made self-consistent at the one k-point (¼, ¼, ¼). Each run begins with a rough one in PBEsol, which in a charged cell gives a BRMIX warning, as it starts from neutral atoms. Every run is a single point at a structure that r²SCAN relaxed in our DFT code, in a cell that a learned potential had quenched. A defect's structure is a minimum from a search about one site. It needn't be the lowest there, nor its charge the stable one. The cell has one defect for about 100 O, and a uniform background cancels any charge. Its O are matched to the perfect film's by the least movement, which also names any vacant site, and a distance from the defect is from the nearest of that site and its H. r²SCAN and LAK are meta-GGAs, and HSE06 is a screened hybrid. A quadrupole coupling, as NMR sees it, is C_Q = eQV_zz/h, where V_zz is the largest principal value in size of the electric field gradient at the nucleus, with the atoms at rest and no spin. η is that tensor's asymmetry, from 0 to 1, and near 1 the sign of C_Q means little. Q is 2.85783 for ²H, −25.58 for ¹⁷O, 772 for ¹¹⁵In, 107 for ⁷¹Ga and 122 for ⁶⁷Zn, in mb (Pyykkö, Mol. Phys. 116, 1328, 2018), the last good to 8%. The cores are frozen, so their polarisation is left out. The atoms described are any H, any hydroxyl's O, the nearest metal to any H on metal and, where electrons are trapped, the nearby metal or pair of metals whose spheres gain most s electrons in r²SCAN. Beside an H, those must also match the metals that hold the electrons in our DFT code. If that leaves no O or no metal, the most changed one is added, which is that within 4 Å whose 1s level the defect moves most, up or down. In, Ga and Zn count as bonded to O within 2.65, 2.35 and 2.5 Å, and to H within 2.45, 2.2 and 2.25, and H to O within 1.3. Against PySCF's r²SCAN with all electrons in 11 small molecules, the gradients at In, Ga and Zn were on average 10 to 12% too small with the usual potentials, and 2 to 4% with semicore ones, which free the next s and p shells. With either they were about 4% too small at O, and 3% too large at H. In four cells of amorphous InGaZnO₄, semicore potentials raised In's by 10%, Ga's by 9% and Zn's by 4%. No value here is corrected for that. In five defects' cells with the usual potentials, a cutoff of 600 eV or four k-points moved an element's in r²SCAN by under 1% on average. No larger cell was tried, and no second code has repeated a film. Against seven measured couplings of Zn, Ga and O in crystalline oxides and hydroxides, r²SCAN's median miss was 20%, which misses our bar of 15%, LAK's 20% and HSE06's 18%. r²SCAN's were 20 to 26% too small at three Ga, 43% at the one Zn, and up to 17% too large at three O. With semicore potentials, which we tried afterwards, its median miss was 18%. We found none at In or H, or in a film."], "members": [{"member": "cell 1, site 158, Ga 25 (3 O)", "note": "Its form lies over another that a wider search found at its site. Its form is of a sort that in HSE06 is almost never as stable as charge +1, except in Ga-rich films with no In.", "r²SCAN": 23.9, "LAK": 24.7, "HSE06": 24.4}, {"member": "cell 1, site 78, Ga 39 (3 O)", "note": "Its form is of a sort that in HSE06 is almost never as stable as charge +1, except in Ga-rich films with no In.", "r²SCAN": 16.9, "LAK": 18.6, "HSE06": 17.5}, {"member": "cell 1, site 95, Ga 44 (3 O)", "note": "Its form lies over another that a wider search found at its site. Its form is of a sort that in HSE06 is almost never as stable as charge +1, except in Ga-rich films with no In.", "r²SCAN": 27.6, "LAK": 29.3, "HSE06": 28.6}, {"member": "cell 1, site 95, Ga 50 (4 O)", "note": "Its form lies over another that a wider search found at its site. Its form is of a sort that in HSE06 is almost never as stable as charge +1, except in Ga-rich films with no In.", "r²SCAN": 15.4, "LAK": 17.0, "HSE06": 16.3}, {"member": "cell 2, site 112, Ga 38 (3 O)", "note": "Its form leaves a lasting rearrangement of the film. Its form is of a sort that in HSE06 is almost never as stable as charge +1, except in Ga-rich films with no In.", "r²SCAN": 13.3, "LAK": 12.8, "HSE06": 13.8}, {"member": "cell 2, site 164, Ga 13 (2 O and 1 H)", "note": "Its form is shallow in r²SCAN, and may ionise in a larger cell. Its form is of a sort that in HSE06 is almost never as stable as charge +1, except in Ga-rich films with no In.", "r²SCAN": 43.6, "LAK": 44.3, "HSE06": 45.0}, {"member": "cell 2, site 75, Ga 27 (3 O)", "note": "Its form is of a sort that in HSE06 is almost never as stable as charge +1, except in Ga-rich films with no In.", "r²SCAN": 17.8, "LAK": 19.2, "HSE06": 18.6}, {"member": "cell 3, site 107, Ga 23 (3 O)", "note": "Its form is of a sort that in HSE06 is almost never as stable as charge +1, except in Ga-rich films with no In.", "r²SCAN": 13.0, "LAK": 13.8, "HSE06": 13.7}, {"member": "cell 3, site 107, Ga 40 (3 O)", "note": "Its form is of a sort that in HSE06 is almost never as stable as charge +1, except in Ga-rich films with no In.", "r²SCAN": 21.1, "LAK": 22.7, "HSE06": 22.3}, {"member": "cell 3, site 129, Ga 43 (3 O)", "note": "Its form is of a sort that in HSE06 is almost never as stable as charge +1, except in Ga-rich films with no In.", "r²SCAN": 25.9, "LAK": 27.4, "HSE06": 27.1}, {"member": "cell 3, site 129, Ga 59 (4 O)", "note": "Its form is of a sort that in HSE06 is almost never as stable as charge +1, except in Ga-rich films with no In.", "r²SCAN": 28.2, "LAK": 29.7, "HSE06": 29.5}, {"member": "cell 4, site 108, Ga 21 (3 O)", "note": "Its form is of a sort that in HSE06 is almost never as stable as charge +1, except in Ga-rich films with no In.", "r²SCAN": 30.6, "LAK": 32.5, "HSE06": 31.6}, {"member": "cell 4, site 108, Ga 34 (3 O and 1 H)", "note": "Its form is of a sort that in HSE06 is almost never as stable as charge +1, except in Ga-rich films with no In.", "r²SCAN": 11.0, "LAK": 11.9, "HSE06": 11.9}, {"member": "cell 4, site 112, Ga 53 (3 O)", "note": "Its form is of a sort that in HSE06 is almost never as stable as charge +1, except in Ga-rich films with no In.", "r²SCAN": 25.5, "LAK": 26.8, "HSE06": 26.7}, {"member": "cell 4, site 149, Ga 33 (3 O)", "note": "Its form leaves a lasting rearrangement of the film. Its form is of a sort that in HSE06 is almost never as stable as charge +1, except in Ga-rich films with no In.", "r²SCAN": 16.1, "LAK": 17.6, "HSE06": 16.9}, {"member": "cell 4, site 149, Ga 41 (4 O)", "note": "Its form leaves a lasting rearrangement of the film. Its form is of a sort that in HSE06 is almost never as stable as charge +1, except in Ga-rich films with no In.", "r²SCAN": 25.9, "LAK": 27.7, "HSE06": 27.1}, {"member": "cell 5, site 133, Ga 55 (3 O)", "note": "Its form is shallow in r²SCAN, and may ionise in a larger cell. Its form lies over another that a wider search found at its site. Its form is of a sort that in HSE06 is almost never as stable as charge +1, except in Ga-rich films with no In.", "r²SCAN": 26.1, "LAK": 27.0, "HSE06": 27.0}, {"member": "cell 5, site 133, Ga 59 (3 O)", "note": "Its form is shallow in r²SCAN, and may ionise in a larger cell. Its form lies over another that a wider search found at its site. Its form is of a sort that in HSE06 is almost never as stable as charge +1, except in Ga-rich films with no In.", "r²SCAN": 27.0, "LAK": 28.0, "HSE06": 27.9}, {"member": "cell 5, site 136, Ga 27 (3 O)", "note": "Its form lies over another that a wider search found at its site. Its form is of a sort that in HSE06 is almost never as stable as charge +1, except in Ga-rich films with no In.", "r²SCAN": 44.1, "LAK": 45.8, "HSE06": 46.2}, {"member": "cell 5, site 85, Ga 18 (4 O)", "note": "Its form lies over another that a wider search found at its site. Its form is of a sort that in HSE06 is almost never as stable as charge +1, except in Ga-rich films with no In.", "r²SCAN": 8.0, "LAK": 9.1, "HSE06": 8.3}, {"member": "cell 6, site 131, Ga 51 (3 O)", "note": "Its form is shallow in r²SCAN, and may ionise in a larger cell. Its form leaves a lasting rearrangement of the film. Its form is of a sort that in HSE06 is almost never as stable as charge +1, except in Ga-rich films with no In.", "r²SCAN": 21.6, "LAK": 22.7, "HSE06": 22.5}, {"member": "cell 6, site 136, Ga 57 (3 O)", "note": "Its form is of a sort that in HSE06 is almost never as stable as charge +1, except in Ga-rich films with no In.", "r²SCAN": 13.2, "LAK": 14.3, "HSE06": 13.5}, {"member": "cell 6, site 145, Ga 35 (2 O and 1 H)", "note": "Its form lies over another that a wider search found at its site. Its form is of a sort that in HSE06 is almost never as stable as charge +1, except in Ga-rich films with no In.", "r²SCAN": 42.8, "LAK": 44.0, "HSE06": 44.8}, {"member": "cell 6, site 145, from a later search, Ga 21 (3 O)", "note": "Its form is of a sort that in HSE06 is almost never as stable as charge +1, except in Ga-rich films with no In.", "r²SCAN": 18.6, "LAK": 19.6, "HSE06": 19.6}, {"member": "cell 6, site 145, from a later search, Ga 35 (3 O)", "note": "Its form is of a sort that in HSE06 is almost never as stable as charge +1, except in Ga-rich films with no In.", "r²SCAN": 30.6, "LAK": 32.2, "HSE06": 32.1}, {"member": "cell 7, site 161, Ga 16 (3 O)", "note": "Its form leaves a lasting rearrangement of the film. Its form lies over another that a wider search found at its site. Its form is of a sort that in HSE06 is almost never as stable as charge +1, except in Ga-rich films with no In.", "r²SCAN": 24.7, "LAK": 25.4, "HSE06": 26.0}, {"member": "cell 7, site 170, Ga 27 (3 O)", "note": "Its form lies over another that a wider search found at its site. Its form is of a sort that in HSE06 is almost never as stable as charge +1, except in Ga-rich films with no In.", "r²SCAN": 28.0, "LAK": 29.3, "HSE06": 29.2}, {"member": "cell 7, site 89, Ga 54 (3 O)", "note": "Its form lies over another that a wider search found at its site. Its form is of a sort that in HSE06 is almost never as stable as charge +1, except in Ga-rich films with no In.", "r²SCAN": 35.2, "LAK": 36.1, "HSE06": 36.3}, {"member": "cell 7, site 89, Ga 55 (3 O)", "note": "Its form lies over another that a wider search found at its site. Its form is of a sort that in HSE06 is almost never as stable as charge +1, except in Ga-rich films with no In.", "r²SCAN": 30.6, "LAK": 32.0, "HSE06": 31.9}, {"member": "cell 8, site 169, Ga 58 (2 O)", "note": "Its form is shallow in r²SCAN, and may ionise in a larger cell. Its form lies over another that a wider search found at its site. Its form is of a sort that in HSE06 is almost never as stable as charge +1, except in Ga-rich films with no In.", "r²SCAN": 33.3, "LAK": 34.3, "HSE06": 33.8}, {"member": "cell 8, site 73, from a later search, Ga 43 (3 O)", "note": "Its form is of a sort that in HSE06 is almost never as stable as charge +1, except in Ga-rich films with no In.", "r²SCAN": 21.1, "LAK": 22.8, "HSE06": 21.5}], "agreement": {"margin": 0.2, "all methods": {"on_each_member's_sign": {"agree": 31, "disagree": 0}, "on_each_pair's_order": {"agree": 449, "disagree": 4, "too_close_to_tell": 12}}, "LAK against r²SCAN": {"on_each_member's_sign": {"agree": 31, "disagree": 0}, "on_each_pair's_order": {"agree": 450, "disagree": 1, "too_close_to_tell": 14}, "mean_difference": 1.22, "mean_absolute_difference_as_percent_of_the_mean_size": 5.1, "mean_absolute_difference_in_changes_between_members_as_percent_of_their_mean_size": 4.8}, "HSE06 against r²SCAN": {"on_each_member's_sign": {"agree": 31, "disagree": 0}, "on_each_pair's_order": {"agree": 452, "disagree": 0, "too_close_to_tell": 13}, "mean_difference": 0.997, "mean_absolute_difference_as_percent_of_the_mean_size": 4.1, "mean_absolute_difference_in_changes_between_members_as_percent_of_their_mean_size": 4.5}}}, {"quantity": "the size of ⁷¹Ga's C_Q at the nearest metal to an H on metal at charge −1 (with two electrons trapped on metals), in MHz", "methods_and_checks": ["Plane-wave PAW DFT in VASP 6.6.1, with the potentials In_d, Ga_d_GW, Zn, O and H, at 450 eV, in a periodic amorphous cell of about 72 metal atoms, made self-consistent at the one k-point (¼, ¼, ¼). Each run begins with a rough one in PBEsol, which in a charged cell gives a BRMIX warning, as it starts from neutral atoms. Every run is a single point at a structure that r²SCAN relaxed in our DFT code, in a cell that a learned potential had quenched. A defect's structure is a minimum from a search about one site. It needn't be the lowest there, nor its charge the stable one. The cell has one defect for about 100 O, and a uniform background cancels any charge. Its O are matched to the perfect film's by the least movement, which also names any vacant site, and a distance from the defect is from the nearest of that site and its H. r²SCAN and LAK are meta-GGAs, and HSE06 is a screened hybrid. A quadrupole coupling, as NMR sees it, is C_Q = eQV_zz/h, where V_zz is the largest principal value in size of the electric field gradient at the nucleus, with the atoms at rest and no spin. η is that tensor's asymmetry, from 0 to 1, and near 1 the sign of C_Q means little. Q is 2.85783 for ²H, −25.58 for ¹⁷O, 772 for ¹¹⁵In, 107 for ⁷¹Ga and 122 for ⁶⁷Zn, in mb (Pyykkö, Mol. Phys. 116, 1328, 2018), the last good to 8%. The cores are frozen, so their polarisation is left out. The atoms described are any H, any hydroxyl's O, the nearest metal to any H on metal and, where electrons are trapped, the nearby metal or pair of metals whose spheres gain most s electrons in r²SCAN. Beside an H, those must also match the metals that hold the electrons in our DFT code. If that leaves no O or no metal, the most changed one is added, which is that within 4 Å whose 1s level the defect moves most, up or down. In, Ga and Zn count as bonded to O within 2.65, 2.35 and 2.5 Å, and to H within 2.45, 2.2 and 2.25, and H to O within 1.3. Against PySCF's r²SCAN with all electrons in 11 small molecules, the gradients at In, Ga and Zn were on average 10 to 12% too small with the usual potentials, and 2 to 4% with semicore ones, which free the next s and p shells. With either they were about 4% too small at O, and 3% too large at H. In four cells of amorphous InGaZnO₄, semicore potentials raised In's by 10%, Ga's by 9% and Zn's by 4%. No value here is corrected for that. In five defects' cells with the usual potentials, a cutoff of 600 eV or four k-points moved an element's in r²SCAN by under 1% on average. No larger cell was tried, and no second code has repeated a film. Against seven measured couplings of Zn, Ga and O in crystalline oxides and hydroxides, r²SCAN's median miss was 20%, which misses our bar of 15%, LAK's 20% and HSE06's 18%. r²SCAN's were 20 to 26% too small at three Ga, 43% at the one Zn, and up to 17% too large at three O. With semicore potentials, which we tried afterwards, its median miss was 18%. We found none at In or H, or in a film."], "members": [{"member": "cell 1, site 158, Ga 55 (4 O and 1 H)", "note": "Its form lies over another that a wider search found at its site. Its form is of a sort that in HSE06 is almost never as stable as charge +1, except in Ga-rich films with no In.", "r²SCAN": 25.4, "LAK": 25.6, "HSE06": 26.1}, {"member": "cell 1, site 78, Ga 17 (3 O and 1 H)", "note": "Its form is of a sort that in HSE06 is almost never as stable as charge +1, except in Ga-rich films with no In.", "r²SCAN": 23.7, "LAK": 23.6, "HSE06": 24.2}, {"member": "cell 1, site 95, Ga 18 (4 O and 1 H)", "note": "Its form lies over another that a wider search found at its site. Its form is of a sort that in HSE06 is almost never as stable as charge +1, except in Ga-rich films with no In.", "r²SCAN": 36.5, "LAK": 36.7, "HSE06": 37.2}, {"member": "cell 2, site 112, Ga 22 (4 O and 1 H)", "note": "Its form leaves a lasting rearrangement of the film. Its form is of a sort that in HSE06 is almost never as stable as charge +1, except in Ga-rich films with no In.", "r²SCAN": 13.1, "LAK": 13.1, "HSE06": 13.2}, {"member": "cell 2, site 164, Ga 52 (3 O and 1 H)", "note": "Its form is shallow in r²SCAN, and may ionise in a larger cell. Its form is of a sort that in HSE06 is almost never as stable as charge +1, except in Ga-rich films with no In.", "r²SCAN": 17.8, "LAK": 17.7, "HSE06": 18.3}, {"member": "cell 2, site 75, Ga 46 (3 O and 1 H)", "note": "Its form is of a sort that in HSE06 is almost never as stable as charge +1, except in Ga-rich films with no In.", "r²SCAN": 38.8, "LAK": 38.9, "HSE06": 39.6}, {"member": "cell 3, site 107, Ga 55 (3 O and 1 H)", "note": "Its form is of a sort that in HSE06 is almost never as stable as charge +1, except in Ga-rich films with no In.", "r²SCAN": 28.2, "LAK": 28.1, "HSE06": 28.9}, {"member": "cell 3, site 129, Ga 36 (3 O and 1 H)", "note": "Its form is of a sort that in HSE06 is almost never as stable as charge +1, except in Ga-rich films with no In.", "r²SCAN": 8.9, "LAK": 9.0, "HSE06": 8.9}, {"member": "cell 4, site 112, Ga 51 (3 O and 1 H)", "note": "Its form is of a sort that in HSE06 is almost never as stable as charge +1, except in Ga-rich films with no In.", "r²SCAN": 28.5, "LAK": 28.5, "HSE06": 29.3}, {"member": "cell 4, site 149, Ga 48 (3 O and 1 H)", "note": "Its form leaves a lasting rearrangement of the film. Its form is of a sort that in HSE06 is almost never as stable as charge +1, except in Ga-rich films with no In.", "r²SCAN": 13.7, "LAK": 13.7, "HSE06": 14.1}, {"member": "cell 5, site 136, Ga 41 (3 O and 1 H)", "note": "Its form lies over another that a wider search found at its site. Its form is of a sort that in HSE06 is almost never as stable as charge +1, except in Ga-rich films with no In.", "r²SCAN": 26.2, "LAK": 26.2, "HSE06": 26.8}, {"member": "cell 5, site 85, Ga 16 (4 O and 1 H)", "note": "Its form lies over another that a wider search found at its site. Its form is of a sort that in HSE06 is almost never as stable as charge +1, except in Ga-rich films with no In.", "r²SCAN": 16.1, "LAK": 16.2, "HSE06": 16.4}, {"member": "cell 6, site 131, Ga 44 (3 O and 1 H)", "note": "Its form is shallow in r²SCAN, and may ionise in a larger cell. Its form leaves a lasting rearrangement of the film. Its form is of a sort that in HSE06 is almost never as stable as charge +1, except in Ga-rich films with no In.", "r²SCAN": 14.1, "LAK": 13.8, "HSE06": 14.3}, {"member": "cell 6, site 145, Ga 42 (3 O and 1 H)", "note": "Its form lies over another that a wider search found at its site. Its form is of a sort that in HSE06 is almost never as stable as charge +1, except in Ga-rich films with no In.", "r²SCAN": 26.6, "LAK": 26.4, "HSE06": 27.2}, {"member": "cell 6, site 145, from a later search, Ga 42 (3 O and 1 H)", "note": "Its form is of a sort that in HSE06 is almost never as stable as charge +1, except in Ga-rich films with no In.", "r²SCAN": 35.1, "LAK": 35.1, "HSE06": 35.9}, {"member": "cell 7, site 89, Ga 30 (4 O and 1 H)", "note": "Its form lies over another that a wider search found at its site. Its form is of a sort that in HSE06 is almost never as stable as charge +1, except in Ga-rich films with no In.", "r²SCAN": 20.0, "LAK": 20.2, "HSE06": 20.5}, {"member": "cell 8, site 73, Ga 43 (3 O and 1 H)", "note": "Its form is shallow in r²SCAN, and may ionise in a larger cell. Its form lies over another that a wider search found at its site. Its form is of a sort that in HSE06 is almost never as stable as charge +1, except in Ga-rich films with no In.", "r²SCAN": 21.4, "LAK": 21.4, "HSE06": 21.9}, {"member": "cell 8, site 73, from a later search, Ga 32 (4 O and 1 H)", "note": "Its form is of a sort that in HSE06 is almost never as stable as charge +1, except in Ga-rich films with no In.", "r²SCAN": 26.7, "LAK": 26.7, "HSE06": 27.3}, {"member": "cell 8, site 91, Ga 19 (3 O and 1 H)", "note": "Its form lies over another that a wider search found at its site. Its form is of a sort that in HSE06 is almost never as stable as charge +1, except in Ga-rich films with no In.", "r²SCAN": 15.3, "LAK": 15.3, "HSE06": 15.7}], "agreement": {"margin": 0.2, "all methods": {"on_each_member's_sign": {"agree": 19, "disagree": 0}, "on_each_pair's_order": {"agree": 168, "disagree": 0, "too_close_to_tell": 3}}, "LAK against r²SCAN": {"on_each_member's_sign": {"agree": 19, "disagree": 0}, "on_each_pair's_order": {"agree": 168, "disagree": 0, "too_close_to_tell": 3}, "mean_difference": 0.00526, "mean_absolute_difference_as_percent_of_the_mean_size": 0.4, "mean_absolute_difference_in_changes_between_members_as_percent_of_their_mean_size": 1.5}, "HSE06 against r²SCAN": {"on_each_member's_sign": {"agree": 19, "disagree": 0}, "on_each_pair's_order": {"agree": 169, "disagree": 0, "too_close_to_tell": 2}, "mean_difference": 0.511, "mean_absolute_difference_as_percent_of_the_mean_size": 2.2, "mean_absolute_difference_in_changes_between_members_as_percent_of_their_mean_size": 2.7}}}, {"quantity": "the size of ⁷¹Ga's C_Q at the nearest metal to an H on metal at charge +1, in MHz", "methods_and_checks": ["Plane-wave PAW DFT in VASP 6.6.1, with the potentials In_d, Ga_d_GW, Zn, O and H, at 450 eV, in a periodic amorphous cell of about 72 metal atoms, made self-consistent at the one k-point (¼, ¼, ¼). Each run begins with a rough one in PBEsol, which in a charged cell gives a BRMIX warning, as it starts from neutral atoms. Every run is a single point at a structure that r²SCAN relaxed in our DFT code, in a cell that a learned potential had quenched. A defect's structure is a minimum from a search about one site. It needn't be the lowest there, nor its charge the stable one. The cell has one defect for about 100 O, and a uniform background cancels any charge. Its O are matched to the perfect film's by the least movement, which also names any vacant site, and a distance from the defect is from the nearest of that site and its H. r²SCAN and LAK are meta-GGAs, and HSE06 is a screened hybrid. A quadrupole coupling, as NMR sees it, is C_Q = eQV_zz/h, where V_zz is the largest principal value in size of the electric field gradient at the nucleus, with the atoms at rest and no spin. η is that tensor's asymmetry, from 0 to 1, and near 1 the sign of C_Q means little. Q is 2.85783 for ²H, −25.58 for ¹⁷O, 772 for ¹¹⁵In, 107 for ⁷¹Ga and 122 for ⁶⁷Zn, in mb (Pyykkö, Mol. Phys. 116, 1328, 2018), the last good to 8%. The cores are frozen, so their polarisation is left out. The atoms described are any H, any hydroxyl's O, the nearest metal to any H on metal and, where electrons are trapped, the nearby metal or pair of metals whose spheres gain most s electrons in r²SCAN. Beside an H, those must also match the metals that hold the electrons in our DFT code. If that leaves no O or no metal, the most changed one is added, which is that within 4 Å whose 1s level the defect moves most, up or down. In, Ga and Zn count as bonded to O within 2.65, 2.35 and 2.5 Å, and to H within 2.45, 2.2 and 2.25, and H to O within 1.3. Against PySCF's r²SCAN with all electrons in 11 small molecules, the gradients at In, Ga and Zn were on average 10 to 12% too small with the usual potentials, and 2 to 4% with semicore ones, which free the next s and p shells. With either they were about 4% too small at O, and 3% too large at H. In four cells of amorphous InGaZnO₄, semicore potentials raised In's by 10%, Ga's by 9% and Zn's by 4%. No value here is corrected for that. In five defects' cells with the usual potentials, a cutoff of 600 eV or four k-points moved an element's in r²SCAN by under 1% on average. No larger cell was tried, and no second code has repeated a film. Against seven measured couplings of Zn, Ga and O in crystalline oxides and hydroxides, r²SCAN's median miss was 20%, which misses our bar of 15%, LAK's 20% and HSE06's 18%. r²SCAN's were 20 to 26% too small at three Ga, 43% at the one Zn, and up to 17% too large at three O. With semicore potentials, which we tried afterwards, its median miss was 18%. We found none at In or H, or in a film."], "members": [{"member": "cell 1, site 158, Ga 55 (4 O and 1 H)", "r²SCAN": 20.4, "LAK": 20.3, "HSE06": 21.0}, {"member": "cell 1, site 95, Ga 44 (3 O and 1 H)", "r²SCAN": 19.7, "LAK": 19.6, "HSE06": 20.3}, {"member": "cell 2, site 112, Ga 22 (4 O and 1 H)", "r²SCAN": 21.8, "LAK": 21.8, "HSE06": 22.1}, {"member": "cell 2, site 164, Ga 13 (3 O and 1 H)", "r²SCAN": 25.5, "LAK": 25.3, "HSE06": 26.2}, {"member": "cell 2, site 75, Ga 46 (3 O and 1 H)", "r²SCAN": 25.8, "LAK": 25.8, "HSE06": 27.3}, {"member": "cell 3, site 107, Ga 55 (3 O and 1 H)", "r²SCAN": 22.5, "LAK": 22.7, "HSE06": 24.0}, {"member": "cell 3, site 129, Ga 36 (3 O and 1 H)", "r²SCAN": 26.3, "LAK": 26.2, "HSE06": 26.9}, {"member": "cell 3, site 134, Ga 22 (4 O and 1 H)", "r²SCAN": 12.8, "LAK": 12.9, "HSE06": 13.0}, {"member": "cell 4, site 108, Ga 21 (3 O and 1 H)", "r²SCAN": 21.0, "LAK": 21.0, "HSE06": 21.4}, {"member": "cell 4, site 149, Ga 48 (3 O and 1 H)", "r²SCAN": 18.4, "LAK": 18.3, "HSE06": 18.9}, {"member": "cell 5, site 133, Ga 59 (3 O and 1 H)", "r²SCAN": 18.1, "LAK": 18.3, "HSE06": 19.1}, {"member": "cell 5, site 136, Ga 27 (3 O and 1 H)", "r²SCAN": 24.8, "LAK": 24.9, "HSE06": 26.3}, {"member": "cell 5, site 85, Ga 18 (4 O and 1 H)", "r²SCAN": 11.3, "LAK": 11.0, "HSE06": 11.7}, {"member": "cell 6, site 131, Ga 41 (3 O and 1 H)", "r²SCAN": 27.0, "LAK": 26.9, "HSE06": 27.7}, {"member": "cell 6, site 136, Ga 57 (3 O and 1 H)", "r²SCAN": 27.2, "LAK": 27.1, "HSE06": 28.6}, {"member": "cell 6, site 145, Ga 42 (3 O and 1 H)", "r²SCAN": 28.4, "LAK": 28.3, "HSE06": 29.5}, {"member": "cell 7, site 170, Ga 27 (3 O and 1 H)", "r²SCAN": 12.7, "LAK": 12.5, "HSE06": 13.6}, {"member": "cell 7, site 89, Ga 30 (4 O and 1 H)", "r²SCAN": 19.2, "LAK": 19.2, "HSE06": 19.6}, {"member": "cell 8, site 169, Ga 58 (3 O and 1 H)", "r²SCAN": 17.5, "LAK": 17.4, "HSE06": 17.7}, {"member": "cell 8, site 73, Ga 43 (4 O and 1 H)", "r²SCAN": 23.3, "LAK": 23.4, "HSE06": 23.8}, {"member": "cell 8, site 91, Ga 19 (4 O and 1 H)", "r²SCAN": 22.2, "LAK": 22.3, "HSE06": 23.4}], "agreement": {"margin": 0.2, "all methods": {"on_each_member's_sign": {"agree": 21, "disagree": 0}, "on_each_pair's_order": {"agree": 204, "disagree": 2, "too_close_to_tell": 4}}, "LAK against r²SCAN": {"on_each_member's_sign": {"agree": 21, "disagree": 0}, "on_each_pair's_order": {"agree": 207, "disagree": 0, "too_close_to_tell": 3}, "mean_difference": -0.0333, "mean_absolute_difference_as_percent_of_the_mean_size": 0.5, "mean_absolute_difference_in_changes_between_members_as_percent_of_their_mean_size": 2.6}, "HSE06 against r²SCAN": {"on_each_member's_sign": {"agree": 21, "disagree": 0}, "on_each_pair's_order": {"agree": 204, "disagree": 1, "too_close_to_tell": 5}, "mean_difference": 0.771, "mean_absolute_difference_as_percent_of_the_mean_size": 3.6, "mean_absolute_difference_in_changes_between_members_as_percent_of_their_mean_size": 8.9}}}, {"quantity": "the size of ²H's C_Q at an H on metal at charge −1 (with two electrons trapped on metals), in MHz", "methods_and_checks": ["Plane-wave PAW DFT in VASP 6.6.1, with the potentials In_d, Ga_d_GW, Zn, O and H, at 450 eV, in a periodic amorphous cell of about 72 metal atoms, made self-consistent at the one k-point (¼, ¼, ¼). Each run begins with a rough one in PBEsol, which in a charged cell gives a BRMIX warning, as it starts from neutral atoms. Every run is a single point at a structure that r²SCAN relaxed in our DFT code, in a cell that a learned potential had quenched. A defect's structure is a minimum from a search about one site. It needn't be the lowest there, nor its charge the stable one. The cell has one defect for about 100 O, and a uniform background cancels any charge. Its O are matched to the perfect film's by the least movement, which also names any vacant site, and a distance from the defect is from the nearest of that site and its H. r²SCAN and LAK are meta-GGAs, and HSE06 is a screened hybrid. A quadrupole coupling, as NMR sees it, is C_Q = eQV_zz/h, where V_zz is the largest principal value in size of the electric field gradient at the nucleus, with the atoms at rest and no spin. η is that tensor's asymmetry, from 0 to 1, and near 1 the sign of C_Q means little. Q is 2.85783 for ²H, −25.58 for ¹⁷O, 772 for ¹¹⁵In, 107 for ⁷¹Ga and 122 for ⁶⁷Zn, in mb (Pyykkö, Mol. Phys. 116, 1328, 2018), the last good to 8%. The cores are frozen, so their polarisation is left out. The atoms described are any H, any hydroxyl's O, the nearest metal to any H on metal and, where electrons are trapped, the nearby metal or pair of metals whose spheres gain most s electrons in r²SCAN. Beside an H, those must also match the metals that hold the electrons in our DFT code. If that leaves no O or no metal, the most changed one is added, which is that within 4 Å whose 1s level the defect moves most, up or down. In, Ga and Zn count as bonded to O within 2.65, 2.35 and 2.5 Å, and to H within 2.45, 2.2 and 2.25, and H to O within 1.3. Against PySCF's r²SCAN with all electrons in 11 small molecules, the gradients at In, Ga and Zn were on average 10 to 12% too small with the usual potentials, and 2 to 4% with semicore ones, which free the next s and p shells. With either they were about 4% too small at O, and 3% too large at H. In four cells of amorphous InGaZnO₄, semicore potentials raised In's by 10%, Ga's by 9% and Zn's by 4%. No value here is corrected for that. In five defects' cells with the usual potentials, a cutoff of 600 eV or four k-points moved an element's in r²SCAN by under 1% on average. No larger cell was tried, and no second code has repeated a film. Against seven measured couplings of Zn, Ga and O in crystalline oxides and hydroxides, r²SCAN's median miss was 20%, which misses our bar of 15%, LAK's 20% and HSE06's 18%. r²SCAN's were 20 to 26% too small at three Ga, 43% at the one Zn, and up to 17% too large at three O. With semicore potentials, which we tried afterwards, its median miss was 18%. We found none at In or H, or in a film."], "members": [{"member": "cell 1, site 158, H 173 (Ga)", "note": "Its form lies over another that a wider search found at its site. Its form is of a sort that in HSE06 is almost never as stable as charge +1, except in Ga-rich films with no In.", "r²SCAN": 0.086, "LAK": 0.09, "HSE06": 0.087}, {"member": "cell 1, site 78, H 173 (Ga)", "note": "Its form is of a sort that in HSE06 is almost never as stable as charge +1, except in Ga-rich films with no In.", "r²SCAN": 0.079, "LAK": 0.083, "HSE06": 0.079}, {"member": "cell 1, site 95, H 173 (Ga)", "note": "Its form lies over another that a wider search found at its site. Its form is of a sort that in HSE06 is almost never as stable as charge +1, except in Ga-rich films with no In.", "r²SCAN": 0.073, "LAK": 0.076, "HSE06": 0.074}, {"member": "cell 2, site 112, H 173 (Ga2)", "note": "Its form leaves a lasting rearrangement of the film. Its form is of a sort that in HSE06 is almost never as stable as charge +1, except in Ga-rich films with no In.", "r²SCAN": 0.075, "LAK": 0.077, "HSE06": 0.079}, {"member": "cell 2, site 164, H 173 (Ga2)", "note": "Its form is shallow in r²SCAN, and may ionise in a larger cell. Its form is of a sort that in HSE06 is almost never as stable as charge +1, except in Ga-rich films with no In.", "r²SCAN": 0.059, "LAK": 0.062, "HSE06": 0.06}, {"member": "cell 2, site 75, H 173 (Ga)", "note": "Its form is of a sort that in HSE06 is almost never as stable as charge +1, except in Ga-rich films with no In.", "r²SCAN": 0.074, "LAK": 0.077, "HSE06": 0.075}, {"member": "cell 3, site 107, H 173 (Ga)", "note": "Its form is of a sort that in HSE06 is almost never as stable as charge +1, except in Ga-rich films with no In.", "r²SCAN": 0.081, "LAK": 0.085, "HSE06": 0.081}, {"member": "cell 3, site 129, H 173 (Ga2)", "note": "Its form is of a sort that in HSE06 is almost never as stable as charge +1, except in Ga-rich films with no In.", "r²SCAN": 0.086, "LAK": 0.089, "HSE06": 0.088}, {"member": "cell 3, site 134, H 173 (GaZn)", "note": "Its form is shallow in r²SCAN, and may ionise in a larger cell. Its form lies over another that a wider search found at its site. Its form is of a sort that in HSE06 is almost never as stable as charge +1, except in Ga-rich films with no In.", "r²SCAN": 0.061, "LAK": 0.063, "HSE06": 0.065}, {"member": "cell 4, site 108, H 173 (GaZn)", "note": "Its form is of a sort that in HSE06 is almost never as stable as charge +1, except in Ga-rich films with no In.", "r²SCAN": 0.048, "LAK": 0.05, "HSE06": 0.05}, {"member": "cell 4, site 112, H 173 (GaZn)", "note": "Its form is of a sort that in HSE06 is almost never as stable as charge +1, except in Ga-rich films with no In.", "r²SCAN": 0.071, "LAK": 0.074, "HSE06": 0.072}, {"member": "cell 4, site 149, H 173 (GaZn)", "note": "Its form leaves a lasting rearrangement of the film. Its form is of a sort that in HSE06 is almost never as stable as charge +1, except in Ga-rich films with no In.", "r²SCAN": 0.106, "LAK": 0.109, "HSE06": 0.108}, {"member": "cell 5, site 133, H 173 (Zn2)", "note": "Its form is shallow in r²SCAN, and may ionise in a larger cell. Its form lies over another that a wider search found at its site. Its form is of a sort that in HSE06 is almost never as stable as charge +1, except in Ga-rich films with no In.", "r²SCAN": 0.047, "LAK": 0.048, "HSE06": 0.049}, {"member": "cell 5, site 136, H 173 (InGa)", "note": "Its form lies over another that a wider search found at its site. Its form is of a sort that in HSE06 is almost never as stable as charge +1, except in Ga-rich films with no In.", "r²SCAN": 0.098, "LAK": 0.102, "HSE06": 0.098}, {"member": "cell 5, site 85, H 173 (Ga2)", "note": "Its form lies over another that a wider search found at its site. Its form is of a sort that in HSE06 is almost never as stable as charge +1, except in Ga-rich films with no In.", "r²SCAN": 0.056, "LAK": 0.058, "HSE06": 0.058}, {"member": "cell 6, site 131, H 173 (Ga)", "note": "Its form is shallow in r²SCAN, and may ionise in a larger cell. Its form leaves a lasting rearrangement of the film. Its form is of a sort that in HSE06 is almost never as stable as charge +1, except in Ga-rich films with no In.", "r²SCAN": 0.079, "LAK": 0.082, "HSE06": 0.079}, {"member": "cell 6, site 136, H 173 (InZn)", "note": "Its form is of a sort that in HSE06 is almost never as stable as charge +1, except in Ga-rich films with no In.", "r²SCAN": 0.037, "LAK": 0.038, "HSE06": 0.038}, {"member": "cell 6, site 145, H 173 (Ga2)", "note": "Its form lies over another that a wider search found at its site. Its form is of a sort that in HSE06 is almost never as stable as charge +1, except in Ga-rich films with no In.", "r²SCAN": 0.074, "LAK": 0.077, "HSE06": 0.075}, {"member": "cell 6, site 145, from a later search, H 173 (Ga)", "note": "Its form is of a sort that in HSE06 is almost never as stable as charge +1, except in Ga-rich films with no In.", "r²SCAN": 0.084, "LAK": 0.087, "HSE06": 0.084}, {"member": "cell 7, site 161, H 173 (InZn2)", "note": "Its form leaves a lasting rearrangement of the film. Its form lies over another that a wider search found at its site. Its form is of a sort that in HSE06 is almost never as stable as charge +1, except in Ga-rich films with no In.", "r²SCAN": 0.036, "LAK": 0.037, "HSE06": 0.038}, {"member": "cell 7, site 170, H 173 (GaZn)", "note": "Its form lies over another that a wider search found at its site. Its form is of a sort that in HSE06 is almost never as stable as charge +1, except in Ga-rich films with no In.", "r²SCAN": 0.058, "LAK": 0.06, "HSE06": 0.06}, {"member": "cell 7, site 89, H 173 (Ga2)", "note": "Its form lies over another that a wider search found at its site. Its form is of a sort that in HSE06 is almost never as stable as charge +1, except in Ga-rich films with no In.", "r²SCAN": 0.088, "LAK": 0.091, "HSE06": 0.09}, {"member": "cell 8, site 169, H 173 (InZn)", "note": "Its form is shallow in r²SCAN, and may ionise in a larger cell. Its form lies over another that a wider search found at its site. Its form is of a sort that in HSE06 is almost never as stable as charge +1, except in Ga-rich films with no In.", "r²SCAN": 0.048, "LAK": 0.05, "HSE06": 0.05}, {"member": "cell 8, site 73, H 173 (Ga2)", "note": "Its form is shallow in r²SCAN, and may ionise in a larger cell. Its form lies over another that a wider search found at its site. Its form is of a sort that in HSE06 is almost never as stable as charge +1, except in Ga-rich films with no In.", "r²SCAN": 0.09, "LAK": 0.094, "HSE06": 0.093}, {"member": "cell 8, site 73, from a later search, H 173 (Ga)", "note": "Its form is of a sort that in HSE06 is almost never as stable as charge +1, except in Ga-rich films with no In.", "r²SCAN": 0.07, "LAK": 0.072, "HSE06": 0.07}, {"member": "cell 8, site 91, H 173 (InGa)", "note": "Its form lies over another that a wider search found at its site. Its form is of a sort that in HSE06 is almost never as stable as charge +1, except in Ga-rich films with no In.", "r²SCAN": 0.077, "LAK": 0.08, "HSE06": 0.078}], "agreement": {"margin": 0.002, "all methods": {"on_each_member's_sign": {"agree": 26, "disagree": 0}, "on_each_pair's_order": {"agree": 293, "disagree": 0, "too_close_to_tell": 32}}, "LAK against r²SCAN": {"on_each_member's_sign": {"agree": 26, "disagree": 0}, "on_each_pair's_order": {"agree": 297, "disagree": 0, "too_close_to_tell": 28}, "mean_difference": 0.00269, "mean_absolute_difference_as_percent_of_the_mean_size": 3.8, "mean_absolute_difference_in_changes_between_members_as_percent_of_their_mean_size": 4.9}, "HSE06 against r²SCAN": {"on_each_member's_sign": {"agree": 26, "disagree": 0}, "on_each_pair's_order": {"agree": 294, "disagree": 0, "too_close_to_tell": 31}, "mean_difference": 0.00142, "mean_absolute_difference_as_percent_of_the_mean_size": 2.0, "mean_absolute_difference_in_changes_between_members_as_percent_of_their_mean_size": 6.0}}}, {"quantity": "the size of ²H's C_Q at an H on metal at charge +1, in MHz", "methods_and_checks": ["Plane-wave PAW DFT in VASP 6.6.1, with the potentials In_d, Ga_d_GW, Zn, O and H, at 450 eV, in a periodic amorphous cell of about 72 metal atoms, made self-consistent at the one k-point (¼, ¼, ¼). Each run begins with a rough one in PBEsol, which in a charged cell gives a BRMIX warning, as it starts from neutral atoms. Every run is a single point at a structure that r²SCAN relaxed in our DFT code, in a cell that a learned potential had quenched. A defect's structure is a minimum from a search about one site. It needn't be the lowest there, nor its charge the stable one. The cell has one defect for about 100 O, and a uniform background cancels any charge. Its O are matched to the perfect film's by the least movement, which also names any vacant site, and a distance from the defect is from the nearest of that site and its H. r²SCAN and LAK are meta-GGAs, and HSE06 is a screened hybrid. A quadrupole coupling, as NMR sees it, is C_Q = eQV_zz/h, where V_zz is the largest principal value in size of the electric field gradient at the nucleus, with the atoms at rest and no spin. η is that tensor's asymmetry, from 0 to 1, and near 1 the sign of C_Q means little. Q is 2.85783 for ²H, −25.58 for ¹⁷O, 772 for ¹¹⁵In, 107 for ⁷¹Ga and 122 for ⁶⁷Zn, in mb (Pyykkö, Mol. Phys. 116, 1328, 2018), the last good to 8%. The cores are frozen, so their polarisation is left out. The atoms described are any H, any hydroxyl's O, the nearest metal to any H on metal and, where electrons are trapped, the nearby metal or pair of metals whose spheres gain most s electrons in r²SCAN. Beside an H, those must also match the metals that hold the electrons in our DFT code. If that leaves no O or no metal, the most changed one is added, which is that within 4 Å whose 1s level the defect moves most, up or down. In, Ga and Zn count as bonded to O within 2.65, 2.35 and 2.5 Å, and to H within 2.45, 2.2 and 2.25, and H to O within 1.3. Against PySCF's r²SCAN with all electrons in 11 small molecules, the gradients at In, Ga and Zn were on average 10 to 12% too small with the usual potentials, and 2 to 4% with semicore ones, which free the next s and p shells. With either they were about 4% too small at O, and 3% too large at H. In four cells of amorphous InGaZnO₄, semicore potentials raised In's by 10%, Ga's by 9% and Zn's by 4%. No value here is corrected for that. In five defects' cells with the usual potentials, a cutoff of 600 eV or four k-points moved an element's in r²SCAN by under 1% on average. No larger cell was tried, and no second code has repeated a film. Against seven measured couplings of Zn, Ga and O in crystalline oxides and hydroxides, r²SCAN's median miss was 20%, which misses our bar of 15%, LAK's 20% and HSE06's 18%. r²SCAN's were 20 to 26% too small at three Ga, 43% at the one Zn, and up to 17% too large at three O. With semicore potentials, which we tried afterwards, its median miss was 18%. We found none at In or H, or in a film."], "members": [{"member": "cell 1, site 158, H 173 (Ga)", "r²SCAN": 0.073, "LAK": 0.076, "HSE06": 0.074}, {"member": "cell 1, site 78, H 173 (InZn)", "note": "Its form leaves a lasting rearrangement of the film.", "r²SCAN": 0.051, "LAK": 0.053, "HSE06": 0.053}, {"member": "cell 1, site 95, H 173 (Ga2)", "r²SCAN": 0.083, "LAK": 0.087, "HSE06": 0.085}, {"member": "cell 2, site 112, H 173 (Ga2)", "r²SCAN": 0.079, "LAK": 0.082, "HSE06": 0.081}, {"member": "cell 2, site 164, H 173 (Ga)", "r²SCAN": 0.074, "LAK": 0.077, "HSE06": 0.075}, {"member": "cell 2, site 75, H 173 (Ga2)", "r²SCAN": 0.076, "LAK": 0.079, "HSE06": 0.079}, {"member": "cell 3, site 107, H 173 (Ga2)", "r²SCAN": 0.057, "LAK": 0.058, "HSE06": 0.06}, {"member": "cell 3, site 129, H 173 (Ga2)", "r²SCAN": 0.088, "LAK": 0.091, "HSE06": 0.089}, {"member": "cell 3, site 134, H 173 (GaZn)", "r²SCAN": 0.067, "LAK": 0.069, "HSE06": 0.07}, {"member": "cell 4, site 108, H 173 (Ga2)", "r²SCAN": 0.08, "LAK": 0.083, "HSE06": 0.081}, {"member": "cell 4, site 112, H 173 (GaZn)", "r²SCAN": 0.11, "LAK": 0.114, "HSE06": 0.113}, {"member": "cell 4, site 149, H 173 (GaZn)", "r²SCAN": 0.075, "LAK": 0.078, "HSE06": 0.077}, {"member": "cell 5, site 133, H 173 (Ga2)", "r²SCAN": 0.085, "LAK": 0.088, "HSE06": 0.088}, {"member": "cell 5, site 136, H 173 (Ga2)", "r²SCAN": 0.065, "LAK": 0.067, "HSE06": 0.069}, {"member": "cell 5, site 85, H 173 (Ga)", "r²SCAN": 0.068, "LAK": 0.071, "HSE06": 0.069}, {"member": "cell 6, site 131, H 173 (Ga)", "r²SCAN": 0.084, "LAK": 0.088, "HSE06": 0.084}, {"member": "cell 6, site 136, H 173 (InGa)", "r²SCAN": 0.075, "LAK": 0.078, "HSE06": 0.077}, {"member": "cell 6, site 145, H 173 (Ga2)", "r²SCAN": 0.079, "LAK": 0.082, "HSE06": 0.082}, {"member": "cell 7, site 161, H 173 (InZn2)", "r²SCAN": 0.038, "LAK": 0.039, "HSE06": 0.04}, {"member": "cell 7, site 170, H 173 (Ga2)", "r²SCAN": 0.071, "LAK": 0.074, "HSE06": 0.075}, {"member": "cell 7, site 89, H 173 (Ga)", "r²SCAN": 0.066, "LAK": 0.068, "HSE06": 0.067}, {"member": "cell 8, site 169, H 173 (InGa)", "r²SCAN": 0.068, "LAK": 0.071, "HSE06": 0.069}, {"member": "cell 8, site 73, H 173 (Ga)", "r²SCAN": 0.071, "LAK": 0.074, "HSE06": 0.072}, {"member": "cell 8, site 91, H 173 (InGa)", "r²SCAN": 0.061, "LAK": 0.063, "HSE06": 0.063}], "agreement": {"margin": 0.002, "all methods": {"on_each_member's_sign": {"agree": 24, "disagree": 0}, "on_each_pair's_order": {"agree": 240, "disagree": 0, "too_close_to_tell": 36}}, "LAK against r²SCAN": {"on_each_member's_sign": {"agree": 24, "disagree": 0}, "on_each_pair's_order": {"agree": 250, "disagree": 0, "too_close_to_tell": 26}, "mean_difference": 0.00275, "mean_absolute_difference_as_percent_of_the_mean_size": 3.8, "mean_absolute_difference_in_changes_between_members_as_percent_of_their_mean_size": 5.5}, "HSE06 against r²SCAN": {"on_each_member's_sign": {"agree": 24, "disagree": 0}, "on_each_pair's_order": {"agree": 240, "disagree": 0, "too_close_to_tell": 36}, "mean_difference": 0.002, "mean_absolute_difference_as_percent_of_the_mean_size": 2.8, "mean_absolute_difference_in_changes_between_members_as_percent_of_their_mean_size": 8.0}}}, {"quantity": "the size of ¹¹⁵In's C_Q at a metal with a share of the trapped electrons at charge −1 (with two electrons trapped on metals), in MHz", "methods_and_checks": ["Plane-wave PAW DFT in VASP 6.6.1, with the potentials In_d, Ga_d_GW, Zn, O and H, at 450 eV, in a periodic amorphous cell of about 72 metal atoms, made self-consistent at the one k-point (¼, ¼, ¼). Each run begins with a rough one in PBEsol, which in a charged cell gives a BRMIX warning, as it starts from neutral atoms. Every run is a single point at a structure that r²SCAN relaxed in our DFT code, in a cell that a learned potential had quenched. A defect's structure is a minimum from a search about one site. It needn't be the lowest there, nor its charge the stable one. The cell has one defect for about 100 O, and a uniform background cancels any charge. Its O are matched to the perfect film's by the least movement, which also names any vacant site, and a distance from the defect is from the nearest of that site and its H. r²SCAN and LAK are meta-GGAs, and HSE06 is a screened hybrid. A quadrupole coupling, as NMR sees it, is C_Q = eQV_zz/h, where V_zz is the largest principal value in size of the electric field gradient at the nucleus, with the atoms at rest and no spin. η is that tensor's asymmetry, from 0 to 1, and near 1 the sign of C_Q means little. Q is 2.85783 for ²H, −25.58 for ¹⁷O, 772 for ¹¹⁵In, 107 for ⁷¹Ga and 122 for ⁶⁷Zn, in mb (Pyykkö, Mol. Phys. 116, 1328, 2018), the last good to 8%. The cores are frozen, so their polarisation is left out. The atoms described are any H, any hydroxyl's O, the nearest metal to any H on metal and, where electrons are trapped, the nearby metal or pair of metals whose spheres gain most s electrons in r²SCAN. Beside an H, those must also match the metals that hold the electrons in our DFT code. If that leaves no O or no metal, the most changed one is added, which is that within 4 Å whose 1s level the defect moves most, up or down. In, Ga and Zn count as bonded to O within 2.65, 2.35 and 2.5 Å, and to H within 2.45, 2.2 and 2.25, and H to O within 1.3. Against PySCF's r²SCAN with all electrons in 11 small molecules, the gradients at In, Ga and Zn were on average 10 to 12% too small with the usual potentials, and 2 to 4% with semicore ones, which free the next s and p shells. With either they were about 4% too small at O, and 3% too large at H. In four cells of amorphous InGaZnO₄, semicore potentials raised In's by 10%, Ga's by 9% and Zn's by 4%. No value here is corrected for that. In five defects' cells with the usual potentials, a cutoff of 600 eV or four k-points moved an element's in r²SCAN by under 1% on average. No larger cell was tried, and no second code has repeated a film. Against seven measured couplings of Zn, Ga and O in crystalline oxides and hydroxides, r²SCAN's median miss was 20%, which misses our bar of 15%, LAK's 20% and HSE06's 18%. r²SCAN's were 20 to 26% too small at three Ga, 43% at the one Zn, and up to 17% too large at three O. With semicore potentials, which we tried afterwards, its median miss was 18%. We found none at In or H, or in a film."], "members": [{"member": "cell 1, site 158, In 1 (4 O)", "note": "Its form lies over another that a wider search found at its site. Its form is of a sort that in HSE06 is almost never as stable as charge +1, except in Ga-rich films with no In.", "r²SCAN": 151.0, "LAK": 145.0, "HSE06": 154.0}, {"member": "cell 1, site 78, In 11 (4 O)", "note": "Its form is of a sort that in HSE06 is almost never as stable as charge +1, except in Ga-rich films with no In.", "r²SCAN": 292.0, "LAK": 306.0, "HSE06": 312.0}, {"member": "cell 2, site 112, In 7 (4 O)", "note": "Its form leaves a lasting rearrangement of the film. Its form is of a sort that in HSE06 is almost never as stable as charge +1, except in Ga-rich films with no In.", "r²SCAN": 511.0, "LAK": 525.0, "HSE06": 536.0}, {"member": "cell 2, site 75, In 11 (5 O)", "note": "Its form is of a sort that in HSE06 is almost never as stable as charge +1, except in Ga-rich films with no In.", "r²SCAN": 263.0, "LAK": 275.0, "HSE06": 284.0}, {"member": "cell 3, site 134, In 3 (5 O)", "note": "Its form is shallow in r²SCAN, and may ionise in a larger cell. Its form lies over another that a wider search found at its site. Its form is of a sort that in HSE06 is almost never as stable as charge +1, except in Ga-rich films with no In.", "r²SCAN": 165.0, "LAK": 166.0, "HSE06": 176.0}, {"member": "cell 5, site 136, In 11 (4 O and 1 H)", "note": "Its form lies over another that a wider search found at its site. Its form is of a sort that in HSE06 is almost never as stable as charge +1, except in Ga-rich films with no In.", "r²SCAN": 214.0, "LAK": 221.0, "HSE06": 232.0}, {"member": "cell 5, site 85, In 2 (4 O)", "note": "Its form lies over another that a wider search found at its site. Its form is of a sort that in HSE06 is almost never as stable as charge +1, except in Ga-rich films with no In.", "r²SCAN": 89.0, "LAK": 102.0, "HSE06": 97.0}, {"member": "cell 6, site 136, In 3 (4 O)", "note": "Its form is of a sort that in HSE06 is almost never as stable as charge +1, except in Ga-rich films with no In.", "r²SCAN": 392.0, "LAK": 401.0, "HSE06": 414.0}, {"member": "cell 8, site 73, In 8 (2 O)", "note": "Its form is shallow in r²SCAN, and may ionise in a larger cell. Its form lies over another that a wider search found at its site. Its form is of a sort that in HSE06 is almost never as stable as charge +1, except in Ga-rich films with no In.", "r²SCAN": 325.0, "LAK": 326.0, "HSE06": 333.0}, {"member": "cell 8, site 73, from a later search, In 8 (5 O)", "note": "Its form is of a sort that in HSE06 is almost never as stable as charge +1, except in Ga-rich films with no In.", "r²SCAN": 182.0, "LAK": 191.0, "HSE06": 195.0}, {"member": "cell 8, site 91, In 6 (3 O)", "note": "Its form lies over another that a wider search found at its site. Its form is of a sort that in HSE06 is almost never as stable as charge +1, except in Ga-rich films with no In.", "r²SCAN": 297.0, "LAK": 312.0, "HSE06": 315.0}], "agreement": {"margin": 2.0, "all methods": {"on_each_member's_sign": {"agree": 11, "disagree": 0}, "on_each_pair's_order": {"agree": 55, "disagree": 0}}, "LAK against r²SCAN": {"on_each_member's_sign": {"agree": 11, "disagree": 0}, "on_each_pair's_order": {"agree": 55, "disagree": 0}, "mean_difference": 8.09, "mean_absolute_difference_as_percent_of_the_mean_size": 3.5, "mean_absolute_difference_in_changes_between_members_as_percent_of_their_mean_size": 5.5}, "HSE06 against r²SCAN": {"on_each_member's_sign": {"agree": 11, "disagree": 0}, "on_each_pair's_order": {"agree": 55, "disagree": 0}, "mean_difference": 15.2, "mean_absolute_difference_as_percent_of_the_mean_size": 5.8, "mean_absolute_difference_in_changes_between_members_as_percent_of_their_mean_size": 5.9}}}, {"quantity": "the size of ¹⁷O's C_Q at the most changed O within 4 Å at charge −1 (with two electrons trapped on metals), in MHz", "methods_and_checks": ["Plane-wave PAW DFT in VASP 6.6.1, with the potentials In_d, Ga_d_GW, Zn, O and H, at 450 eV, in a periodic amorphous cell of about 72 metal atoms, made self-consistent at the one k-point (¼, ¼, ¼). Each run begins with a rough one in PBEsol, which in a charged cell gives a BRMIX warning, as it starts from neutral atoms. Every run is a single point at a structure that r²SCAN relaxed in our DFT code, in a cell that a learned potential had quenched. A defect's structure is a minimum from a search about one site. It needn't be the lowest there, nor its charge the stable one. The cell has one defect for about 100 O, and a uniform background cancels any charge. Its O are matched to the perfect film's by the least movement, which also names any vacant site, and a distance from the defect is from the nearest of that site and its H. r²SCAN and LAK are meta-GGAs, and HSE06 is a screened hybrid. A quadrupole coupling, as NMR sees it, is C_Q = eQV_zz/h, where V_zz is the largest principal value in size of the electric field gradient at the nucleus, with the atoms at rest and no spin. η is that tensor's asymmetry, from 0 to 1, and near 1 the sign of C_Q means little. Q is 2.85783 for ²H, −25.58 for ¹⁷O, 772 for ¹¹⁵In, 107 for ⁷¹Ga and 122 for ⁶⁷Zn, in mb (Pyykkö, Mol. Phys. 116, 1328, 2018), the last good to 8%. The cores are frozen, so their polarisation is left out. The atoms described are any H, any hydroxyl's O, the nearest metal to any H on metal and, where electrons are trapped, the nearby metal or pair of metals whose spheres gain most s electrons in r²SCAN. Beside an H, those must also match the metals that hold the electrons in our DFT code. If that leaves no O or no metal, the most changed one is added, which is that within 4 Å whose 1s level the defect moves most, up or down. In, Ga and Zn count as bonded to O within 2.65, 2.35 and 2.5 Å, and to H within 2.45, 2.2 and 2.25, and H to O within 1.3. Against PySCF's r²SCAN with all electrons in 11 small molecules, the gradients at In, Ga and Zn were on average 10 to 12% too small with the usual potentials, and 2 to 4% with semicore ones, which free the next s and p shells. With either they were about 4% too small at O, and 3% too large at H. In four cells of amorphous InGaZnO₄, semicore potentials raised In's by 10%, Ga's by 9% and Zn's by 4%. No value here is corrected for that. In five defects' cells with the usual potentials, a cutoff of 600 eV or four k-points moved an element's in r²SCAN by under 1% on average. No larger cell was tried, and no second code has repeated a film. Against seven measured couplings of Zn, Ga and O in crystalline oxides and hydroxides, r²SCAN's median miss was 20%, which misses our bar of 15%, LAK's 20% and HSE06's 18%. r²SCAN's were 20 to 26% too small at three Ga, 43% at the one Zn, and up to 17% too large at three O. With semicore potentials, which we tried afterwards, its median miss was 18%. We found none at In or H, or in a film."], "members": [{"member": "cell 1, site 158, O 146 (Ga2Zn)", "note": "Its form lies over another that a wider search found at its site. Its form is of a sort that in HSE06 is almost never as stable as charge +1, except in Ga-rich films with no In.", "r²SCAN": 4.58, "LAK": 4.32, "HSE06": 4.68}, {"member": "cell 1, site 78, O 101 (Ga2Zn)", "note": "Its form is of a sort that in HSE06 is almost never as stable as charge +1, except in Ga-rich films with no In.", "r²SCAN": 6.23, "LAK": 5.9, "HSE06": 6.37}, {"member": "cell 1, site 95, O 149 (Ga2)", "note": "Its form lies over another that a wider search found at its site. Its form is of a sort that in HSE06 is almost never as stable as charge +1, except in Ga-rich films with no In.", "r²SCAN": 6.81, "LAK": 6.53, "HSE06": 7.01}, {"member": "cell 2, site 112, O 86 (InGa2)", "note": "Its form leaves a lasting rearrangement of the film. Its form is of a sort that in HSE06 is almost never as stable as charge +1, except in Ga-rich films with no In.", "r²SCAN": 2.75, "LAK": 2.59, "HSE06": 2.91}, {"member": "cell 2, site 164, O 137 (InGa2)", "note": "Its form is shallow in r²SCAN, and may ionise in a larger cell. Its form is of a sort that in HSE06 is almost never as stable as charge +1, except in Ga-rich films with no In.", "r²SCAN": 4.61, "LAK": 4.38, "HSE06": 4.76}, {"member": "cell 2, site 75, O 126 (Ga3)", "note": "Its form is of a sort that in HSE06 is almost never as stable as charge +1, except in Ga-rich films with no In.", "r²SCAN": 5.34, "LAK": 4.98, "HSE06": 5.55}, {"member": "cell 3, site 107, O 135 (Ga2Zn)", "note": "Its form is of a sort that in HSE06 is almost never as stable as charge +1, except in Ga-rich films with no In.", "r²SCAN": 4.79, "LAK": 4.42, "HSE06": 4.97}, {"member": "cell 3, site 129, O 86 (Ga4)", "note": "Its form is of a sort that in HSE06 is almost never as stable as charge +1, except in Ga-rich films with no In.", "r²SCAN": 2.31, "LAK": 2.23, "HSE06": 2.44}, {"member": "cell 3, site 134, O 104 (Ga3Zn)", "note": "Its form is shallow in r²SCAN, and may ionise in a larger cell. Its form lies over another that a wider search found at its site. Its form is of a sort that in HSE06 is almost never as stable as charge +1, except in Ga-rich films with no In.", "r²SCAN": 2.86, "LAK": 2.69, "HSE06": 3.01}, {"member": "cell 4, site 108, O 80 (Ga3)", "note": "Its form is of a sort that in HSE06 is almost never as stable as charge +1, except in Ga-rich films with no In.", "r²SCAN": 5.91, "LAK": 5.57, "HSE06": 6.11}, {"member": "cell 4, site 112, O 106 (In2Ga)", "note": "Its form is of a sort that in HSE06 is almost never as stable as charge +1, except in Ga-rich films with no In.", "r²SCAN": 4.72, "LAK": 4.43, "HSE06": 4.95}, {"member": "cell 4, site 149, O 92 (InGa2)", "note": "Its form leaves a lasting rearrangement of the film. Its form is of a sort that in HSE06 is almost never as stable as charge +1, except in Ga-rich films with no In.", "r²SCAN": 5.11, "LAK": 4.9, "HSE06": 5.23}, {"member": "cell 5, site 133, O 165 (Ga2Zn2)", "note": "Its form is shallow in r²SCAN, and may ionise in a larger cell. Its form lies over another that a wider search found at its site. Its form is of a sort that in HSE06 is almost never as stable as charge +1, except in Ga-rich films with no In.", "r²SCAN": 3.13, "LAK": 3.01, "HSE06": 3.25}, {"member": "cell 5, site 136, O 80 (Ga3)", "note": "Its form lies over another that a wider search found at its site. Its form is of a sort that in HSE06 is almost never as stable as charge +1, except in Ga-rich films with no In.", "r²SCAN": 4.99, "LAK": 4.71, "HSE06": 5.21}, {"member": "cell 5, site 85, O 170 (InGa2Zn)", "note": "Its form lies over another that a wider search found at its site. Its form is of a sort that in HSE06 is almost never as stable as charge +1, except in Ga-rich films with no In.", "r²SCAN": 2.9, "LAK": 2.82, "HSE06": 2.96}, {"member": "cell 6, site 131, O 159 (Ga2Zn)", "note": "Its form is shallow in r²SCAN, and may ionise in a larger cell. Its form leaves a lasting rearrangement of the film. Its form is of a sort that in HSE06 is almost never as stable as charge +1, except in Ga-rich films with no In.", "r²SCAN": 5.54, "LAK": 5.23, "HSE06": 5.71}, {"member": "cell 6, site 136, O 104 (InGaZn2)", "note": "Its form is of a sort that in HSE06 is almost never as stable as charge +1, except in Ga-rich films with no In.", "r²SCAN": 3.06, "LAK": 2.93, "HSE06": 3.18}, {"member": "cell 6, site 145, O 123 (Ga3)", "note": "Its form lies over another that a wider search found at its site. Its form is of a sort that in HSE06 is almost never as stable as charge +1, except in Ga-rich films with no In.", "r²SCAN": 5.93, "LAK": 5.63, "HSE06": 6.02}, {"member": "cell 6, site 145, from a later search, O 117 (Ga2)", "note": "Its form is of a sort that in HSE06 is almost never as stable as charge +1, except in Ga-rich films with no In.", "r²SCAN": 7.5, "LAK": 7.12, "HSE06": 7.76}, {"member": "cell 7, site 161, O 102 (Ga3Zn)", "note": "Its form leaves a lasting rearrangement of the film. Its form lies over another that a wider search found at its site. Its form is of a sort that in HSE06 is almost never as stable as charge +1, except in Ga-rich films with no In.", "r²SCAN": 1.82, "LAK": 1.78, "HSE06": 1.89}, {"member": "cell 7, site 170, O 79 (Ga2Zn)", "note": "Its form lies over another that a wider search found at its site. Its form is of a sort that in HSE06 is almost never as stable as charge +1, except in Ga-rich films with no In.", "r²SCAN": 3.7, "LAK": 3.3, "HSE06": 3.96}, {"member": "cell 7, site 89, O 131 (InGa2)", "note": "Its form lies over another that a wider search found at its site. Its form is of a sort that in HSE06 is almost never as stable as charge +1, except in Ga-rich films with no In.", "r²SCAN": 3.88, "LAK": 3.6, "HSE06": 4.08}, {"member": "cell 8, site 169, O 83 (In2Ga)", "note": "Its form is shallow in r²SCAN, and may ionise in a larger cell. Its form lies over another that a wider search found at its site. Its form is of a sort that in HSE06 is almost never as stable as charge +1, except in Ga-rich films with no In.", "r²SCAN": 3.14, "LAK": 2.84, "HSE06": 3.35}, {"member": "cell 8, site 73, O 80 (InGa2)", "note": "Its form is shallow in r²SCAN, and may ionise in a larger cell. Its form lies over another that a wider search found at its site. Its form is of a sort that in HSE06 is almost never as stable as charge +1, except in Ga-rich films with no In.", "r²SCAN": 5.0, "LAK": 4.61, "HSE06": 5.18}, {"member": "cell 8, site 73, from a later search, O 128 (InGa2)", "note": "Its form is of a sort that in HSE06 is almost never as stable as charge +1, except in Ga-rich films with no In.", "r²SCAN": 5.58, "LAK": 5.29, "HSE06": 5.76}, {"member": "cell 8, site 91, O 74 (InGaZn)", "note": "Its form lies over another that a wider search found at its site. Its form is of a sort that in HSE06 is almost never as stable as charge +1, except in Ga-rich films with no In.", "r²SCAN": 4.7, "LAK": 4.49, "HSE06": 4.9}], "agreement": {"margin": 0.02, "all methods": {"on_each_member's_sign": {"agree": 26, "disagree": 0}, "on_each_pair's_order": {"agree": 315, "disagree": 6, "too_close_to_tell": 4}}, "LAK against r²SCAN": {"on_each_member's_sign": {"agree": 26, "disagree": 0}, "on_each_pair's_order": {"agree": 317, "disagree": 2, "too_close_to_tell": 6}, "mean_difference": -0.253, "mean_absolute_difference_as_percent_of_the_mean_size": 5.6, "mean_absolute_difference_in_changes_between_members_as_percent_of_their_mean_size": 7.1}, "HSE06 against r²SCAN": {"on_each_member's_sign": {"agree": 26, "disagree": 0}, "on_each_pair's_order": {"agree": 318, "disagree": 1, "too_close_to_tell": 6}, "mean_difference": 0.166, "mean_absolute_difference_as_percent_of_the_mean_size": 3.7, "mean_absolute_difference_in_changes_between_members_as_percent_of_their_mean_size": 3.7}}}, {"quantity": "the size of ¹⁷O's C_Q at the most changed O within 4 Å at charge +1, in MHz", "methods_and_checks": ["Plane-wave PAW DFT in VASP 6.6.1, with the potentials In_d, Ga_d_GW, Zn, O and H, at 450 eV, in a periodic amorphous cell of about 72 metal atoms, made self-consistent at the one k-point (¼, ¼, ¼). Each run begins with a rough one in PBEsol, which in a charged cell gives a BRMIX warning, as it starts from neutral atoms. Every run is a single point at a structure that r²SCAN relaxed in our DFT code, in a cell that a learned potential had quenched. A defect's structure is a minimum from a search about one site. It needn't be the lowest there, nor its charge the stable one. The cell has one defect for about 100 O, and a uniform background cancels any charge. Its O are matched to the perfect film's by the least movement, which also names any vacant site, and a distance from the defect is from the nearest of that site and its H. r²SCAN and LAK are meta-GGAs, and HSE06 is a screened hybrid. A quadrupole coupling, as NMR sees it, is C_Q = eQV_zz/h, where V_zz is the largest principal value in size of the electric field gradient at the nucleus, with the atoms at rest and no spin. η is that tensor's asymmetry, from 0 to 1, and near 1 the sign of C_Q means little. Q is 2.85783 for ²H, −25.58 for ¹⁷O, 772 for ¹¹⁵In, 107 for ⁷¹Ga and 122 for ⁶⁷Zn, in mb (Pyykkö, Mol. Phys. 116, 1328, 2018), the last good to 8%. The cores are frozen, so their polarisation is left out. The atoms described are any H, any hydroxyl's O, the nearest metal to any H on metal and, where electrons are trapped, the nearby metal or pair of metals whose spheres gain most s electrons in r²SCAN. Beside an H, those must also match the metals that hold the electrons in our DFT code. If that leaves no O or no metal, the most changed one is added, which is that within 4 Å whose 1s level the defect moves most, up or down. In, Ga and Zn count as bonded to O within 2.65, 2.35 and 2.5 Å, and to H within 2.45, 2.2 and 2.25, and H to O within 1.3. Against PySCF's r²SCAN with all electrons in 11 small molecules, the gradients at In, Ga and Zn were on average 10 to 12% too small with the usual potentials, and 2 to 4% with semicore ones, which free the next s and p shells. With either they were about 4% too small at O, and 3% too large at H. In four cells of amorphous InGaZnO₄, semicore potentials raised In's by 10%, Ga's by 9% and Zn's by 4%. No value here is corrected for that. In five defects' cells with the usual potentials, a cutoff of 600 eV or four k-points moved an element's in r²SCAN by under 1% on average. No larger cell was tried, and no second code has repeated a film. Against seven measured couplings of Zn, Ga and O in crystalline oxides and hydroxides, r²SCAN's median miss was 20%, which misses our bar of 15%, LAK's 20% and HSE06's 18%. r²SCAN's were 20 to 26% too small at three Ga, 43% at the one Zn, and up to 17% too large at three O. With semicore potentials, which we tried afterwards, its median miss was 18%. We found none at In or H, or in a film."], "members": [{"member": "cell 1, site 158, O 162 (Ga4)", "r²SCAN": 4.24, "LAK": 4.07, "HSE06": 4.33}, {"member": "cell 1, site 78, O 143 (Ga2Zn)", "note": "Its form leaves a lasting rearrangement of the film.", "r²SCAN": 4.52, "LAK": 4.26, "HSE06": 4.64}, {"member": "cell 1, site 95, O 152 (Ga3)", "r²SCAN": 6.12, "LAK": 5.75, "HSE06": 6.32}, {"member": "cell 2, site 112, O 98 (Ga3Zn)", "r²SCAN": 5.34, "LAK": 5.14, "HSE06": 5.48}, {"member": "cell 2, site 164, O 103 (Ga2Zn)", "r²SCAN": 4.87, "LAK": 4.68, "HSE06": 5.05}, {"member": "cell 2, site 75, O 101 (In2Ga2)", "r²SCAN": 3.81, "LAK": 3.54, "HSE06": 3.94}, {"member": "cell 3, site 107, O 112 (Ga3)", "r²SCAN": 5.31, "LAK": 5.02, "HSE06": 5.47}, {"member": "cell 3, site 129, O 116 (Ga3)", "r²SCAN": 4.64, "LAK": 4.34, "HSE06": 4.82}, {"member": "cell 3, site 134, O 76 (GaZn2)", "r²SCAN": 4.12, "LAK": 3.87, "HSE06": 4.25}, {"member": "cell 4, site 108, O 80 (Ga3)", "r²SCAN": 5.32, "LAK": 4.97, "HSE06": 5.52}, {"member": "cell 4, site 112, O 134 (Ga2Zn)", "r²SCAN": 5.2, "LAK": 4.77, "HSE06": 5.4}, {"member": "cell 4, site 149, O 92 (In2Ga2)", "r²SCAN": 2.54, "LAK": 2.4, "HSE06": 2.68}, {"member": "cell 5, site 133, O 159 (Ga3)", "r²SCAN": 6.13, "LAK": 5.7, "HSE06": 6.38}, {"member": "cell 5, site 136, O 101 (In2Ga)", "r²SCAN": 5.52, "LAK": 5.11, "HSE06": 5.81}, {"member": "cell 5, site 85, O 148 (InGa2)", "r²SCAN": 5.96, "LAK": 5.49, "HSE06": 6.21}, {"member": "cell 6, site 131, O 102 (Ga3)", "r²SCAN": 6.7, "LAK": 6.39, "HSE06": 6.86}, {"member": "cell 6, site 136, O 85 (InGaZn)", "r²SCAN": 5.44, "LAK": 5.03, "HSE06": 5.65}, {"member": "cell 6, site 145, O 164 (Ga3)", "r²SCAN": 6.24, "LAK": 5.87, "HSE06": 6.44}, {"member": "cell 7, site 161, O 119 (InGa3)", "r²SCAN": 2.42, "LAK": 2.28, "HSE06": 2.48}, {"member": "cell 7, site 170, O 158 (InGaZn)", "r²SCAN": 4.77, "LAK": 4.47, "HSE06": 4.91}, {"member": "cell 7, site 89, O 131 (InGa3)", "r²SCAN": 3.88, "LAK": 3.73, "HSE06": 3.98}, {"member": "cell 8, site 169, O 125 (InGa2Zn)", "r²SCAN": 2.78, "LAK": 2.68, "HSE06": 2.86}, {"member": "cell 8, site 73, O 131 (Ga3)", "r²SCAN": 6.15, "LAK": 5.8, "HSE06": 6.33}, {"member": "cell 8, site 91, O 159 (Ga3)", "r²SCAN": 4.85, "LAK": 4.62, "HSE06": 4.98}], "agreement": {"margin": 0.02, "all methods": {"on_each_member's_sign": {"agree": 24, "disagree": 0}, "on_each_pair's_order": {"agree": 266, "disagree": 6, "too_close_to_tell": 4}}, "LAK against r²SCAN": {"on_each_member's_sign": {"agree": 24, "disagree": 0}, "on_each_pair's_order": {"agree": 268, "disagree": 2, "too_close_to_tell": 6}, "mean_difference": -0.287, "mean_absolute_difference_as_percent_of_the_mean_size": 5.9, "mean_absolute_difference_in_changes_between_members_as_percent_of_their_mean_size": 9.3}, "HSE06 against r²SCAN": {"on_each_member's_sign": {"agree": 24, "disagree": 0}, "on_each_pair's_order": {"agree": 269, "disagree": 0, "too_close_to_tell": 7}, "mean_difference": 0.163, "mean_absolute_difference_as_percent_of_the_mean_size": 3.4, "mean_absolute_difference_in_changes_between_members_as_percent_of_their_mean_size": 4.8}}}, {"quantity": "the size of ⁶⁷Zn's C_Q at the nearest metal to an H on metal at charge +1, in MHz", "methods_and_checks": ["Plane-wave PAW DFT in VASP 6.6.1, with the potentials In_d, Ga_d_GW, Zn, O and H, at 450 eV, in a periodic amorphous cell of about 72 metal atoms, made self-consistent at the one k-point (¼, ¼, ¼). Each run begins with a rough one in PBEsol, which in a charged cell gives a BRMIX warning, as it starts from neutral atoms. Every run is a single point at a structure that r²SCAN relaxed in our DFT code, in a cell that a learned potential had quenched. A defect's structure is a minimum from a search about one site. It needn't be the lowest there, nor its charge the stable one. The cell has one defect for about 100 O, and a uniform background cancels any charge. Its O are matched to the perfect film's by the least movement, which also names any vacant site, and a distance from the defect is from the nearest of that site and its H. r²SCAN and LAK are meta-GGAs, and HSE06 is a screened hybrid. A quadrupole coupling, as NMR sees it, is C_Q = eQV_zz/h, where V_zz is the largest principal value in size of the electric field gradient at the nucleus, with the atoms at rest and no spin. η is that tensor's asymmetry, from 0 to 1, and near 1 the sign of C_Q means little. Q is 2.85783 for ²H, −25.58 for ¹⁷O, 772 for ¹¹⁵In, 107 for ⁷¹Ga and 122 for ⁶⁷Zn, in mb (Pyykkö, Mol. Phys. 116, 1328, 2018), the last good to 8%. The cores are frozen, so their polarisation is left out. The atoms described are any H, any hydroxyl's O, the nearest metal to any H on metal and, where electrons are trapped, the nearby metal or pair of metals whose spheres gain most s electrons in r²SCAN. Beside an H, those must also match the metals that hold the electrons in our DFT code. If that leaves no O or no metal, the most changed one is added, which is that within 4 Å whose 1s level the defect moves most, up or down. In, Ga and Zn count as bonded to O within 2.65, 2.35 and 2.5 Å, and to H within 2.45, 2.2 and 2.25, and H to O within 1.3. Against PySCF's r²SCAN with all electrons in 11 small molecules, the gradients at In, Ga and Zn were on average 10 to 12% too small with the usual potentials, and 2 to 4% with semicore ones, which free the next s and p shells. With either they were about 4% too small at O, and 3% too large at H. In four cells of amorphous InGaZnO₄, semicore potentials raised In's by 10%, Ga's by 9% and Zn's by 4%. No value here is corrected for that. In five defects' cells with the usual potentials, a cutoff of 600 eV or four k-points moved an element's in r²SCAN by under 1% on average. No larger cell was tried, and no second code has repeated a film. Against seven measured couplings of Zn, Ga and O in crystalline oxides and hydroxides, r²SCAN's median miss was 20%, which misses our bar of 15%, LAK's 20% and HSE06's 18%. r²SCAN's were 20 to 26% too small at three Ga, 43% at the one Zn, and up to 17% too large at three O. With semicore potentials, which we tried afterwards, its median miss was 18%. We found none at In or H, or in a film."], "members": [{"member": "cell 1, site 78, Zn 65 (3 O and 1 H)", "note": "Its form leaves a lasting rearrangement of the film.", "r²SCAN": 15.4, "LAK": 15.4, "HSE06": 16.0}, {"member": "cell 4, site 112, Zn 69 (3 O and 1 H)", "r²SCAN": 19.5, "LAK": 19.9, "HSE06": 20.3}, {"member": "cell 7, site 161, Zn 62 (3 O and 1 H)", "r²SCAN": 17.1, "LAK": 17.4, "HSE06": 17.7}], "agreement": {"margin": 0.2, "all methods": {"on_each_member's_sign": {"agree": 3, "disagree": 0}, "on_each_pair's_order": {"agree": 3, "disagree": 0}}, "LAK against r²SCAN": {"on_each_member's_sign": {"agree": 3, "disagree": 0}, "on_each_pair's_order": {"agree": 3, "disagree": 0}, "mean_difference": 0.233, "mean_absolute_difference_as_percent_of_the_mean_size": 1.3, "mean_absolute_difference_in_changes_between_members_as_percent_of_their_mean_size": 9.8}, "HSE06 against r²SCAN": {"on_each_member's_sign": {"agree": 3, "disagree": 0}, "on_each_pair's_order": {"agree": 3, "disagree": 0}, "mean_difference": 0.667, "mean_absolute_difference_as_percent_of_the_mean_size": 3.8, "mean_absolute_difference_in_changes_between_members_as_percent_of_their_mean_size": 4.9}}}, {"quantity": "the size of ⁶⁷Zn's C_Q at a metal with a share of the trapped electrons at charge −1 (with two electrons trapped on metals), in MHz", "methods_and_checks": ["Plane-wave PAW DFT in VASP 6.6.1, with the potentials In_d, Ga_d_GW, Zn, O and H, at 450 eV, in a periodic amorphous cell of about 72 metal atoms, made self-consistent at the one k-point (¼, ¼, ¼). Each run begins with a rough one in PBEsol, which in a charged cell gives a BRMIX warning, as it starts from neutral atoms. Every run is a single point at a structure that r²SCAN relaxed in our DFT code, in a cell that a learned potential had quenched. A defect's structure is a minimum from a search about one site. It needn't be the lowest there, nor its charge the stable one. The cell has one defect for about 100 O, and a uniform background cancels any charge. Its O are matched to the perfect film's by the least movement, which also names any vacant site, and a distance from the defect is from the nearest of that site and its H. r²SCAN and LAK are meta-GGAs, and HSE06 is a screened hybrid. A quadrupole coupling, as NMR sees it, is C_Q = eQV_zz/h, where V_zz is the largest principal value in size of the electric field gradient at the nucleus, with the atoms at rest and no spin. η is that tensor's asymmetry, from 0 to 1, and near 1 the sign of C_Q means little. Q is 2.85783 for ²H, −25.58 for ¹⁷O, 772 for ¹¹⁵In, 107 for ⁷¹Ga and 122 for ⁶⁷Zn, in mb (Pyykkö, Mol. Phys. 116, 1328, 2018), the last good to 8%. The cores are frozen, so their polarisation is left out. The atoms described are any H, any hydroxyl's O, the nearest metal to any H on metal and, where electrons are trapped, the nearby metal or pair of metals whose spheres gain most s electrons in r²SCAN. Beside an H, those must also match the metals that hold the electrons in our DFT code. If that leaves no O or no metal, the most changed one is added, which is that within 4 Å whose 1s level the defect moves most, up or down. In, Ga and Zn count as bonded to O within 2.65, 2.35 and 2.5 Å, and to H within 2.45, 2.2 and 2.25, and H to O within 1.3. Against PySCF's r²SCAN with all electrons in 11 small molecules, the gradients at In, Ga and Zn were on average 10 to 12% too small with the usual potentials, and 2 to 4% with semicore ones, which free the next s and p shells. With either they were about 4% too small at O, and 3% too large at H. In four cells of amorphous InGaZnO₄, semicore potentials raised In's by 10%, Ga's by 9% and Zn's by 4%. No value here is corrected for that. In five defects' cells with the usual potentials, a cutoff of 600 eV or four k-points moved an element's in r²SCAN by under 1% on average. No larger cell was tried, and no second code has repeated a film. Against seven measured couplings of Zn, Ga and O in crystalline oxides and hydroxides, r²SCAN's median miss was 20%, which misses our bar of 15%, LAK's 20% and HSE06's 18%. r²SCAN's were 20 to 26% too small at three Ga, 43% at the one Zn, and up to 17% too large at three O. With semicore potentials, which we tried afterwards, its median miss was 18%. We found none at In or H, or in a film."], "members": [{"member": "cell 2, site 164, Zn 71 (4 O)", "note": "Its form is shallow in r²SCAN, and may ionise in a larger cell. Its form is of a sort that in HSE06 is almost never as stable as charge +1, except in Ga-rich films with no In.", "r²SCAN": 12.1, "LAK": 12.5, "HSE06": 12.9}, {"member": "cell 4, site 112, Zn 69 (2 O and 1 H)", "note": "Its form is of a sort that in HSE06 is almost never as stable as charge +1, except in Ga-rich films with no In.", "r²SCAN": 36.2, "LAK": 37.0, "HSE06": 37.0}, {"member": "cell 7, site 161, Zn 66 (3 O)", "note": "Its form leaves a lasting rearrangement of the film. Its form lies over another that a wider search found at its site. Its form is of a sort that in HSE06 is almost never as stable as charge +1, except in Ga-rich films with no In.", "r²SCAN": 12.1, "LAK": 12.3, "HSE06": 12.4}, {"member": "cell 8, site 91, Zn 63 (3 O)", "note": "Its form lies over another that a wider search found at its site. Its form is of a sort that in HSE06 is almost never as stable as charge +1, except in Ga-rich films with no In.", "r²SCAN": 25.0, "LAK": 25.4, "HSE06": 25.1}], "agreement": {"margin": 0.2, "all methods": {"on_each_member's_sign": {"agree": 4, "disagree": 0}, "on_each_pair's_order": {"agree": 5, "disagree": 0, "too_close_to_tell": 1}}, "LAK against r²SCAN": {"on_each_member's_sign": {"agree": 4, "disagree": 0}, "on_each_pair's_order": {"agree": 5, "disagree": 0, "too_close_to_tell": 1}, "mean_difference": 0.45, "mean_absolute_difference_as_percent_of_the_mean_size": 2.1, "mean_absolute_difference_in_changes_between_members_as_percent_of_their_mean_size": 2.1}, "HSE06 against r²SCAN": {"on_each_member's_sign": {"agree": 4, "disagree": 0}, "on_each_pair's_order": {"agree": 5, "disagree": 0, "too_close_to_tell": 1}, "mean_difference": 0.5, "mean_absolute_difference_as_percent_of_the_mean_size": 2.3, "mean_absolute_difference_in_changes_between_members_as_percent_of_their_mean_size": 3.1}}}, {"quantity": "the size of ⁶⁷Zn's C_Q at the nearest metal to an H on metal at charge −1 (with two electrons trapped on metals), in MHz", "methods_and_checks": ["Plane-wave PAW DFT in VASP 6.6.1, with the potentials In_d, Ga_d_GW, Zn, O and H, at 450 eV, in a periodic amorphous cell of about 72 metal atoms, made self-consistent at the one k-point (¼, ¼, ¼). Each run begins with a rough one in PBEsol, which in a charged cell gives a BRMIX warning, as it starts from neutral atoms. Every run is a single point at a structure that r²SCAN relaxed in our DFT code, in a cell that a learned potential had quenched. A defect's structure is a minimum from a search about one site. It needn't be the lowest there, nor its charge the stable one. The cell has one defect for about 100 O, and a uniform background cancels any charge. Its O are matched to the perfect film's by the least movement, which also names any vacant site, and a distance from the defect is from the nearest of that site and its H. r²SCAN and LAK are meta-GGAs, and HSE06 is a screened hybrid. A quadrupole coupling, as NMR sees it, is C_Q = eQV_zz/h, where V_zz is the largest principal value in size of the electric field gradient at the nucleus, with the atoms at rest and no spin. η is that tensor's asymmetry, from 0 to 1, and near 1 the sign of C_Q means little. Q is 2.85783 for ²H, −25.58 for ¹⁷O, 772 for ¹¹⁵In, 107 for ⁷¹Ga and 122 for ⁶⁷Zn, in mb (Pyykkö, Mol. Phys. 116, 1328, 2018), the last good to 8%. The cores are frozen, so their polarisation is left out. The atoms described are any H, any hydroxyl's O, the nearest metal to any H on metal and, where electrons are trapped, the nearby metal or pair of metals whose spheres gain most s electrons in r²SCAN. Beside an H, those must also match the metals that hold the electrons in our DFT code. If that leaves no O or no metal, the most changed one is added, which is that within 4 Å whose 1s level the defect moves most, up or down. In, Ga and Zn count as bonded to O within 2.65, 2.35 and 2.5 Å, and to H within 2.45, 2.2 and 2.25, and H to O within 1.3. Against PySCF's r²SCAN with all electrons in 11 small molecules, the gradients at In, Ga and Zn were on average 10 to 12% too small with the usual potentials, and 2 to 4% with semicore ones, which free the next s and p shells. With either they were about 4% too small at O, and 3% too large at H. In four cells of amorphous InGaZnO₄, semicore potentials raised In's by 10%, Ga's by 9% and Zn's by 4%. No value here is corrected for that. In five defects' cells with the usual potentials, a cutoff of 600 eV or four k-points moved an element's in r²SCAN by under 1% on average. No larger cell was tried, and no second code has repeated a film. Against seven measured couplings of Zn, Ga and O in crystalline oxides and hydroxides, r²SCAN's median miss was 20%, which misses our bar of 15%, LAK's 20% and HSE06's 18%. r²SCAN's were 20 to 26% too small at three Ga, 43% at the one Zn, and up to 17% too large at three O. With semicore potentials, which we tried afterwards, its median miss was 18%. We found none at In or H, or in a film."], "members": [{"member": "cell 3, site 134, Zn 64 (4 O and 1 H)", "note": "Its form is shallow in r²SCAN, and may ionise in a larger cell. Its form lies over another that a wider search found at its site. Its form is of a sort that in HSE06 is almost never as stable as charge +1, except in Ga-rich films with no In.", "r²SCAN": 35.4, "LAK": 36.2, "HSE06": 36.7}, {"member": "cell 4, site 108, Zn 63 (3 O and 1 H)", "note": "Its form is of a sort that in HSE06 is almost never as stable as charge +1, except in Ga-rich films with no In.", "r²SCAN": 13.9, "LAK": 14.0, "HSE06": 14.3}, {"member": "cell 5, site 133, Zn 60 (4 O and 1 H)", "note": "Its form is shallow in r²SCAN, and may ionise in a larger cell. Its form lies over another that a wider search found at its site. Its form is of a sort that in HSE06 is almost never as stable as charge +1, except in Ga-rich films with no In.", "r²SCAN": 21.5, "LAK": 22.1, "HSE06": 22.5}, {"member": "cell 6, site 136, Zn 71 (3 O and 1 H)", "note": "Its form is of a sort that in HSE06 is almost never as stable as charge +1, except in Ga-rich films with no In.", "r²SCAN": 33.3, "LAK": 33.8, "HSE06": 33.6}, {"member": "cell 7, site 161, Zn 62 (3 O and 1 H)", "note": "Its form leaves a lasting rearrangement of the film. Its form lies over another that a wider search found at its site. Its form is of a sort that in HSE06 is almost never as stable as charge +1, except in Ga-rich films with no In.", "r²SCAN": 14.1, "LAK": 14.1, "HSE06": 14.4}, {"member": "cell 7, site 170, Zn 67 (4 O and 1 H)", "note": "Its form lies over another that a wider search found at its site. Its form is of a sort that in HSE06 is almost never as stable as charge +1, except in Ga-rich films with no In.", "r²SCAN": 8.6, "LAK": 9.2, "HSE06": 9.0}], "agreement": {"margin": 0.2, "all methods": {"on_each_member's_sign": {"agree": 6, "disagree": 0}, "on_each_pair's_order": {"agree": 14, "disagree": 0, "too_close_to_tell": 1}}, "LAK against r²SCAN": {"on_each_member's_sign": {"agree": 6, "disagree": 0}, "on_each_pair's_order": {"agree": 14, "disagree": 0, "too_close_to_tell": 1}, "mean_difference": 0.433, "mean_absolute_difference_as_percent_of_the_mean_size": 2.1, "mean_absolute_difference_in_changes_between_members_as_percent_of_their_mean_size": 2.8}, "HSE06 against r²SCAN": {"on_each_member's_sign": {"agree": 6, "disagree": 0}, "on_each_pair's_order": {"agree": 14, "disagree": 0, "too_close_to_tell": 1}, "mean_difference": 0.617, "mean_absolute_difference_as_percent_of_the_mean_size": 2.9, "mean_absolute_difference_in_changes_between_members_as_percent_of_their_mean_size": 3.6}}}]}